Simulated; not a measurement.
{"molecule": "Ru(allyl)2", "what": "The cross section and rate for the ionisation of bis(allyl)ruthenium by electrons, with its polarisability, in the gas", "formula": "C6H10Ru", "ligands": {"allyl": "allyl"}, "about": "Each species is calculated as one molecule in vacuum, in its lowest form found. Molecules are chosen to fill series, and some have never been made.", "series": ["The ions of M(allyl)2, in the gas", "The ions of Ru(allyl)X, in the gas", "The ions of RuX2, in the gas", "The ions of RuCp₂₋ₙ(allyl)ₙ, in the gas", "The ions of Ru(allyl)ₙ, in the gas", "The ions of Ru(allyl)₂₋ₙClₙ, in the gas", "The ions of Ru(allyl)₂₋ₙBrₙ, in the gas", "The ions of Ru(allyl)₂₋ₙIₙ, in the gas", "The ions of Ru(allyl)2(CO)ₙ, in the gas"], "method": {"structure": "The lowest form found of the neutral, a singlet, from starts that the learned potential OrbMol-v2 proposed. It was relaxed in ωB97X-D3(BJ), in PySCF.", "cross_section": "The binary-encounter-Bethe (BEB) model of Kim and Rudd (Phys. Rev. A 50, 3954), a formula with no fitted constant, on the binding and kinetic energies of Hartree–Fock orbitals from PySCF 2.15.1. Those are in def2-TZVP. The level with the largest share (94%) of the orbital that ωB97X-D3(BJ)'s ion lacks is moved to ωB97M-V's vertical ionisation energy, as is any that lies above that, and the others keep Hartree–Fock's energies, which are often too deep. The rates depend strongly on those levels, so they're rougher than the peak. It's the total over all the ions that a collision gives, but leaves out excitation followed by autoionisation. Orbitals of like energies are listed together. Atoms beyond Ne have that basis uncontracted, and SBKJC core potentials, after Huo and Kim (Chem. Phys. Lett. 319, 576). Ionisation from those cores is left out.", "on_G₀W₀'s_levels": "The same sum, on ωB97X-D3(BJ)'s orbitals in that basis, with their binding energies from PySCF's G₀W₀ (density-fitted, by analytic continuation), and with no level moved. Each estimates a band of the photoelectron spectrum, without spin–orbit coupling, though beyond about 20 eV a real band often breaks up into satellites. Levels that DFT puts deeper than 40 eV only keep DFT's energies, and are marked so. A level's make-up is Löwdin's, in the free atoms' orbitals.", "dipole_and_polarisability": "ωB97M-V without its VV10 term, in PySCF, with all electrons in x2c-TZVPPall and diffuse functions. The polarisability is the electronic part alone, from the dipole in small static fields."}, "checks_against_measurements": ["On 1 measured peak cross section of a transition metal's compound, BEB on Hartree–Fock's levels is off by 0.30 Å² (2.0%), but that is too few to judge. BEB on G₀W₀'s levels is off by 9.7%.", "The rates, and the cross sections away from the peak, aren't checked.", "On 23 measured first photoelectron bands of transition metals' compounds (mostly closed shells), G₀W₀ is off by a mean of 0.25 eV (2.6%) and at most 0.7 eV, which passes the limit of 5% that was set beforehand. Their deeper levels aren't checked.", "On 16 measured polarisabilities (of hydrides, halides, three metallocenes and OsO4), ωB97M-V is off by a mean of 0.31 Å³ (3.6%), which passes the limit of 6% that was set beforehand, as do its trends. It had no case like this one, so this counts as unchecked."], "doubts": ["Some of these results are doubtful; see the notes after them."], "vertical_ionisation_energy_eV": {"ωB97M-V": 6.97, "PBE0-D3(BJ)": 6.92, "r²SCAN-D4": 6.95, "B2GP-PLYP-D3(BJ)": 7.08, "CCSD(T)": 7.12}, "Hartree–Fock_orbitals_[binding_eV,kinetic_eV,electrons]": [[8.8, 36.4, 2], [9.4, 64.5, 2, "moved to the ionisation energy"], [9.6, 56.4, 2], [9.9, 51.0, 2], [10.2, 52.5, 2], [11.1, 34.5, 2], [12.2, 30.2, 2], [14.1, 31.6, 4], [14.5, 29.7, 4], [15.7, 31.1, 4], [17.3, 28.2, 2], [18.1, 28.5, 2], [20.6, 32.2, 4], [24.6, 37.8, 4], [29.1, 39.9, 4], [58.9, 59.5, 6], [86.3, 37.1, 2], [305.5, 435.9, 12]], "BEB_cross_section_Å²": {"8 eV": 0.19, "10 eV": 0.829, "12 eV": 2.17, "15 eV": 4.54, "20 eV": 8.99, "30 eV": 15.3, "50 eV": 20.5, "70 eV": 21.5, "100 eV": 20.9, "200 eV": 16.6, "500 eV": 9.76, "1000 eV": 5.92}, "its_peak": {"eV": 73, "Å²": 21.5}, "BEB_rate_coefficient_for_Maxwellian_electrons_m³_per_s": {"kT = 2 eV": {"value": 1.2e-15, "with_the_methods'_highest_and_lowest_ionisation_energies": [1.1e-15, 1.2e-15]}, "kT = 3 eV": {"value": 7e-15, "with_the_methods'_highest_and_lowest_ionisation_energies": [6.8e-15, 7.1e-15]}, "kT = 5 eV": {"value": 3.6e-14, "with_the_methods'_highest_and_lowest_ionisation_energies": [3.6e-14, 3.6e-14]}, "kT = 10 eV": {"value": 1.6e-13, "with_the_methods'_highest_and_lowest_ionisation_energies": [1.6e-13, 1.6e-13]}}, "on_G₀W₀'s_levels": {"G₀W₀_levels_[binding_eV,kinetic_eV,electrons,make-up]": [[7.1, 62.5, 2, "86% Ru 4d"], [7.6, 62.5, 2, "86% Ru 4d"], [7.8, 51.3, 2, "61% Ru 4d, 34% C 2p"], [8.8, 42.3, 2, "62% C 2p, 34% Ru 4d"], [9.6, 42.8, 2, "59% C 2p, 37% Ru 4d"], [10.5, 36.2, 2, "77% C 2p"], [11.3, 30.3, 2, "78% C 2p"], [13.0, 32.7, 4, "64% C 2p, 32% H 1s"], [13.4, 30.9, 4, "58% C 2p, 29% H 1s"], [14.4, 31.2, 4, "68% C 2p, 24% H 1s"], [15.8, 28.5, 2, "64% C 2p, 28% H 1s"], [16.3, 28.5, 2, "58% C 2p, 26% H 1s"], [18.4, 32.8, 4, "36% C 2p, 32% H 1s"], [21.4, 38.8, 4, "48% C 2s, 24% H 1s"], [24.8, 40.7, 4, "64% C 2s"], [51.9, 59.9, 6, "98% Ru 4p", "DFT's"], [75.3, 37.3, 2, "95% Ru 4s", "DFT's"], [279.6, 435.5, 12, "99% C 1s", "DFT's"]], "BEB_cross_section_Å²": {"8 eV": 0.272, "10 eV": 1.56, "12 eV": 3.31, "15 eV": 6.39, "20 eV": 11.7, "30 eV": 18.9, "50 eV": 24.2, "70 eV": 25.0, "100 eV": 24.1, "200 eV": 18.9, "500 eV": 11.0, "1000 eV": 6.64}, "its_peak": {"eV": 69, "Å²": 25.0}, "BEB_rate_coefficient_for_Maxwellian_electrons_m³_per_s": {"kT = 2 eV": 1.8e-15, "kT = 3 eV": 1e-14, "kT = 5 eV": 4.9e-14, "kT = 10 eV": 2.1e-13}, "agreement": "Its first level, at 7.07 eV, is 1% above ωB97M-V's vertical ionisation energy. Its peak is 16% above that on Hartree–Fock's levels, and its rate at kT = 3 eV is 44% above theirs."}, "in_ωB97M-V": {"dipole_moment_D": 0.36, "mean_polarisability_Å³": 16.3}, "atoms_in_ωB97X-D3(BJ)_Å": "Ru 0.000 0.000 0.000; C -1.318 1.679 -0.316; C -1.043 1.484 1.057; C 0.339 1.408 1.448; H -2.345 1.596 -0.684; H -0.676 2.368 -0.890; H -1.830 1.148 1.740; H 1.050 2.129 1.009; H 0.580 1.127 2.479; C 1.350 -1.670 0.209; C 0.363 -1.669 1.221; C -1.010 -1.590 0.803; H 2.407 -1.579 0.476; H 1.155 -2.238 -0.717; H 0.636 -1.472 2.264; H -1.786 -1.455 1.564; H -1.335 -2.206 -0.053", "notes_on_the_results": {"doubts": ["The triplet of Ru(allyl)2 lies too close to its singlet to be sure of its spin."]}, "run_times": ["ωB97X-D3(BJ) relaxations of a neutral species, with its vibrations, and its single points in four functionals and with spin–orbit coupling, and its ions at that structure, its Hartree–Fock orbitals and its dipole in small fields, in PySCF (17 atoms): 1,072 s on 8 vCPUs (AMD EPYC).", "ωB97X-D3(BJ) single points of a neutral and its cation, with the neutral's Hartree–Fock orbitals and G0W0 levels, in PySCF (17 atoms): 92 s on 8 vCPUs (Intel Xeon)."]}